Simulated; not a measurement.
{"formula": "BaPdAu2", "space_group": "R-3m", "property": "relaxed structure and formation energy", "method": {"name": "r²SCAN", "program": "dft", "known_error": "On alloys and other crystals with few anions or none in our tests, it missed measured formation enthalpies by 0.05 eV per atom and volumes by 1.5% on average. Its competing phases and elements may have used any of our builds. Put on one zero, their energies agreed within 0.13 meV per atom in nine of ten, but about one magnetic run in fifty ended in another state."}, "notes": ["A learned potential took the relaxation's first steps, and DFT finished it. No distortion of lower symmetry was looked for, except any that an order of spins or orbitals brings, so the crystal may be unstable against one.", "The values with spin–orbit coupling rest on a further run, with no atom moved. All the others leave it out.", "The hull is built from a list of measured and predicted phases of these elements, in the same method. Most of those were relaxed by a learned potential and then loosely by DFT, which in a few left the potential's cell as it was.", "In our tests the cohesive energies of 22 transition metals missed by 0.4 eV per atom on average, and a compound carries its elements' errors in proportion.", "The states at the Fermi level are averaged over about 0.1 eV.", "The formation energy is relative to bcc Ba, fcc Pd (ferromagnetic in r²SCAN, unlike the real metal; the moments lower that metal by about 10 meV per Pd atom) and fcc Au.", "Our list of phases has no other structure of this formula, so none was compared."], "structure": {"cell": {"a": 4.67, "c": 16.274}, "sites": [["Ba", "3a", 0, 0, 0], ["Pd", "3b", 0, 0, 0.5], ["Au", "6c", 0, 0, 0.1978]], "relaxed_in": "r²SCAN", "before_relaxation": {"source": "a calculated one from the Alexandria database", "space_group": "R-3m", "cell": {"a": 4.723, "c": 16.344}, "sites": [["Ba", "3a", 0, 0, 0], ["Pd", "3b", 0, 0, 0.5], ["Au", "6c", 0, 0, 0.1987]]}}, "values": {"formation_energy_eV_per_atom": -0.577, "energy_above_hull_meV_per_atom": 100, "cohesive_energy_eV_per_atom": 3.82, "band_gap_eV": 0.0, "states_at_fermi_level_per_eV_per_atom": 0.52, "unenhanced_sommerfeld_coefficient_mJ_per_K2_per_mol_of_atoms": 1.23, "density_g_per_cm3": 10.34, "volume_Å3_per_atom": 25.61, "magnetic_order": "none", "formation_energy_with_spin_orbit_eV_per_atom": -0.576, "band_gap_with_spin_orbit_eV": 0.0, "states_at_fermi_level_with_spin_orbit_per_eV_per_atom": 0.53, "dimensions_of_bonding": 3, "is_polar": false, "nearest_neighbours_Å": {"Pd–Au": 2.74, "Ba–Au": 3.22}, "neighbours": {"Ba": "8 Au (2 at 3.22 and 6 at 3.48 Å) and 6 Pd at 3.82 Å", "Pd": "6 Au at 2.74 Å and 6 Ba at 3.82 Å [distorted icosahedron]", "Au": "3 Pd at 2.74 Å, 3 Au at 2.88 Å and 4 Ba (1 at 3.22 and 3 at 3.48 Å)"}, "lowest_mixture_of_other_formulas": [{"formula": "BaAu2", "space_group": "P6/mmm", "share_of_atoms": 0.429, "formation_energy_eV_per_atom": -0.816, "structure_is_from": "the Materials Project"}, {"formula": "Ba2Pd5Au5", "space_group": "Pmmm", "share_of_atoms": 0.429, "formation_energy_eV_per_atom": -0.554, "structure_is_from": "OQMD"}, {"formula": "BaPd2Au", "space_group": "R-3m", "share_of_atoms": 0.143, "formation_energy_eV_per_atom": -0.626, "structure_is_by_analogy": true}], "energy_above_that_mixture_meV_per_atom": 100}, "notes_on_the_results": {"notes": ["No lower state came from starting with parallel or opposed spins."]}, "run_times": {"relaxation_and_ground_state": ["The learned potential PET-MAD, first guess at the structure, which DFT may not use (4 atoms): 13 s on 4 vCPUs (AMD EPYC).", "r²SCAN single point, 8 runs: from 3 s (4 atoms, 320 k-points, light settings) to 26 s (8 atoms, 160 k-points, spin-polarised, light settings) on 4 vCPUs (AMD EPYC), summing to 83 s.", "r²SCAN single point (8 atoms, 200 k-points, spin-polarised, light settings): 14 s on 16 vCPUs (AMD EPYC).", "r²SCAN relaxation (4 atoms, 432 k-points, 5 steps): 13 s on 4 vCPUs (AMD EPYC).", "r²SCAN relaxation (4 atoms, 1,960 k-points, 5 steps): 15 s on 16 vCPUs (AMD EPYC).", "r²SCAN single point with band energies (4 atoms, 500 k-points, bands at 208 k-points): 16 s on 4 vCPUs (AMD EPYC).", "r²SCAN single point with density of states (4 atoms, 1,600 k-points): 21 s on 4 vCPUs (AMD EPYC).", "r²SCAN+SOC single point with density of states (4 atoms, 1,600 k-points): 24 s on 16 vCPUs (AMD EPYC).", "Together these used 24 vCPU-minutes."]}}